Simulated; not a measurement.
{"material": "amorphous Mo₅₀Si₃₂Ta₁₈", "nominal_atomic_percent": {"Mo": 50.0, "Si": 32.0, "Ta": 18.0}, "how_its_cells_were_made": "The learned potential PET-MAD-S 1.6 cooled 6 melts of about 100 atoms (starting temperature 2600 to 2900 K) at 29 to 32 K/ps, with its pressure corrected to DFT's, to 45% of their starting temperature, and then to 300 K in a few ps. VASP, in r²SCAN at one k-point, without spin, then relaxed each glass's atoms and volume at 0 K. So fast a quench leaves more disorder than a real glass has, and the composition may really crystallise or unmix.", "cells": 6, "density": {"method": "The volume that VASP's r²SCAN gave after the learned potential's quench.", "known_error": "Against 31 measured amorphous metals it was 3% high on average, and its root-mean-square error in a change was 9%.", "g_per_cm3": 9.65}, "resistivity": {"method": "Calculated by the Kubo–Greenwood formula, in r²SCAN without spin, by our plane-wave PAW DFT code, at 500 eV on a shifted 3×3×3 mesh. The formula's delta function is broadened to a half-width of 0.1 eV at 1/e of its height. The cells' conductivities are averaged over the axes and then over the cells. The structure is VASP's relaxed one, with no thermal motion, so the temperature enters only by the Fermi function. Spin–orbit coupling, localisation beyond the cell, and a real sample's impurities, voids and surfaces are left out.", "known_error": "It narrowly missed our bar on 93 measured amorphous metals with under 40% of Mn, Fe and Co. It was about 10% low on average, and the root-mean-square error of the logarithm was 26% (32% among films), against 53% for one constant. By a split made afterwards, the 71 that are based on transition metals give 21% against 28%, with 83% of clearly different pairs in the right order, where our bar is 85%. All ten that measure over 300 µΩ cm came out at 0.4 to 0.7 of that. Only one of the 93 held nitrogen, and none was a boride or phosphide of an early transition metal.", "numerical_tests": "In tests on other cells, a 4×4×4 mesh moved seven resistivities by −2 to +7%. In PBEsol, 200 atoms moved three glasses' by about 1%, and raised a better conductor's by 19%. Our own sum on VASP's matrix elements agreed within 3% in three cells, in r²SCAN and PBEsol.", "cautions": ["Some of these results are doubtful; see the notes after them."], "at_300_k_microohm_cm": 174.0, "its_standard_error_over_the_cells": 1.0, "by_cell_microohm_cm": {"1": 173.0, "2": 178.0, "3": 174.0, "4": 177.0, "5": 172.0, "6": 170.0}, "at_other_broadenings_microohm_cm": {"0.05 eV": 185.0, "0.2 eV": 168.0, "0.4 eV": 158.0}, "notes_on_the_results": {"cautions": ["In cells 1 and 6, the program found no broadening at which the conductivity is level at 300 K.", "Among the checked alloys that were calculated at 100 to 200 µΩ cm, one constant did as well as this method (22%), so a small difference from another such alloy may not be real."]}}, "thermal_conductivity": {"method": "The electrons' part is from the same Kubo–Greenwood sums, in r²SCAN without spin, by our plane-wave PAW DFT code. The vibrations' part is by the harmonic theory of Allen and Feldman, in r²SCAN without spin, by our plane-wave PAW DFT code. That relaxed the atoms of cells 1 and 2 again, and found the force constants by perturbation theory, at 500 eV and Γ with the levels smeared by 0.2 eV. They were interpolated to 4×4×4 wavevectors, and the theory's delta function was given a standard deviation of 0.61 to 0.62 meV. The structure is frozen at every temperature. Anharmonicity and the long free paths of sound waves are left out.", "known_error": "It failed our check on 17 totals from laboratories, with a root-mean-square error of the logarithm of 44%, against 42% for a guess from one resistivity for all. Without one paper's three Fe–Sn films, whose values are indirect, those are 27 and 39%. By a split made afterwards, the seven non-magnetic ones, all bulk glasses of Zr or Pd, give 9 and 15%, but are too few to judge by. The electrons' part has the resistivity's error. In five non-magnetic glasses the vibrations' part was 0.4 to 0.8 of what the measured total leaves after the Wiedemann–Franz law. Only room temperature was compared.", "total_at_300_k_w_per_m_k": 4.71, "electrons_part_at_300_k_w_per_m_k": 4.17, "their_lorenz_number_v2_per_k2": 2.42e-08, "vibrations_part_at_300_k_w_per_m_k": 0.54, "total_by_temperature_w_per_m_k": {"100 K": 1.82, "150 K": 2.58, "200 K": 3.3, "250 K": 4.01, "300 K": 4.71, "400 K": 6.15, "500 K": 7.63, "600 K": 9.16}}, "thermopower": {"method": "The same Kubo–Greenwood sums, in r²SCAN without spin, by our plane-wave PAW DFT code.", "known_error": "It isn't converged in the mesh or the broadening, and halving or doubling that flipped its sign in about a third of 270 alloys. In three papers' nine glasses, eight of them based on Ca or Ga, its sign was right, and its root-mean-square error was 4 µV/K, against 6 for guessing zero. It didn't follow their changes with composition.", "at_300_k_microvolt_per_k": 0.8, "its_standard_error_over_the_cells": 2.0, "at_other_broadenings_microvolt_per_k": {"0.05 eV": 1.5, "0.2 eV": 0.5}}, "density_of_states": {"method": "Our sums over the same levels, in r²SCAN without spin, by our plane-wave PAW DFT code, each broadened by exp(−x²/s²) with s = 0.15 eV, and counting both spins.", "known_error": "It wasn't checked against measurements. A measured Sommerfeld coefficient is larger than the bare one, by the electrons' coupling to vibrations and spins.", "at_the_fermi_level_per_ev_and_atom": 0.57, "bare_sommerfeld_coefficient_mj_per_k2_and_mole_of_atoms": 1.3, "by_depth_below_the_fermi_level_per_ev_and_atom": {"0.5 eV": 0.63, "1 eV": 0.75, "1.5 eV": 0.84, "2 eV": 0.94, "2.5 eV": 0.99, "3 eV": 0.94, "3.5 eV": 0.82, "4 eV": 0.74, "4.5 eV": 0.63, "5 eV": 0.52, "5.5 eV": 0.42, "6 eV": 0.39, "6.5 eV": 0.19, "7 eV": 0.0, "7.5 eV": 0.03, "8 eV": 0.14}}, "thermodynamics": {"method": "Our harmonic sums over the modes of cells 1 and 2, in r²SCAN without spin, by our plane-wave PAW DFT code, at constant volume and with no part for electrons or spins.", "known_error": "They weren't checked against measurements. They leave out anharmonicity, expansion, the glass transition and the configurational entropy.", "heat_capacity_j_per_g_k": {"100 K": 0.146, "150 K": 0.196, "200 K": 0.224, "250 K": 0.241, "300 K": 0.251, "400 K": 0.262, "500 K": 0.268, "600 K": 0.271}, "vibrational_entropy_at_300_k_j_per_k_and_mole_of_atoms": 29.2, "zero_point_energy_mev_per_atom": 40.0}, "run_times": ["r²SCAN ground state and Kubo–Greenwood sums in our DFT code, 6 runs (100 atoms): 162 to 192 s each on 16 vCPUs (AMD EPYC).", "r²SCAN relaxation, perturbation theory and Allen–Feldman sums in our DFT code, 2 runs (100 atoms): 575 to 635 s each on 16 vCPUs (AMD EPYC)."]}